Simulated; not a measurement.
{"material": "amorphous SiO₂/largely crystalline HfO₂ with an oxide layer of 50% Al and 50% Zr", "family": "dipole layers between amorphous silica and largely crystalline hafnia", "design": {"dopant": "Al", "codopant": "Zr", "share": 50}, "added_cations_1e14_per_cm2": {"Al": 3.63, "Zr": 3.63}, "method": "Learned potentials made this structure. NEP89 quenched the two films, and PET-MAD relaxed them, and then, with every mass set to 25 u, melted the middle of the stack at 5000 K, held it at 3200 K for 4.5 ps, cooled it to 1400 K in 9 ps and then to 100 K, and relaxed it. r²SCAN at 500 eV (PAW, Γ point, dipole correction) then relaxed it for up to 12 steps, towards 0.12 eV/Å. Atoms tagged 0 stayed where the potentials put them, and those tagged 2 moved as one body. The undoped stacks' and crystalline oxides' values were calculated beforehand in the DFT code, with the same PAW files. A threshold shift is the vacuum step of a blank, which is the same stack with a layer of HfO₂, less this stack's.", "check_against_measurements": "This method missed its check: for six elements, differences between mean shifts were 0.32 V off, where 0.25 was allowed and predicting no change gives 0.44. That supports a large change's direction, and not its size. The other quantities are unchecked. Measured with Al alone, in other stacks: +40 mV for each 10¹⁴/cm² (Suarez-Segovia et al., IEEE Electron Device Letters), and +0.12 V for 0.56 nm of its oxide (Zheng et al., IEEE Transactions on Electron Devices, 2022). No measured shift was compared for Zr.", "limits": "There is no silicon channel, gate metal or fixed charge, and the layer was put at the interface by hand. The potentials have no explicit long-range electrostatics. PET-MAD's energies favour large dipoles more than r²SCAN's do, so it probably exaggerates differences between layers. The slab's free faces can set its gap. The melt's height is fixed by an assumed volume for each oxide, which the added thickness mostly repeats.", "note": "This is one small glass. Its step scatters from glass to glass by 0.6 to 1.2 V, depending on the layer, so only the mean of many is a prediction. A state's shares are as the DFT code divides it among the atoms, and another division would give other shares.", "zero_of_the_shifts": "The blank only adds HfO₂ to HfO₂, which should shift nothing, yet its vacuum step lies 0.26 ± 0.05 V from that of the stack with no layer, for an unknown cause. So the zero of these shifts is unsure by about that much, and those from the blank were mostly more negative than the measured ones.", "threshold_shift_of_all_cells_V": {"mean": 0.092, "standard_error": 0.076, "cells": 128, "mean_from_the_stack_with_no_layer": 0.357}, "r2SCAN": {"vacuum_step_hafnia_less_silica_eV": -2.034, "slab_gap_eV": 3.915, "highest_filled_state_shares": {"O": 0.94, "Si": 0.01, "Hf": 0.0, "Al": 0.05, "Zr": 0.0}, "lowest_empty_state_shares": {"O": 0.4, "Si": 0.0, "Hf": 0.6, "Al": 0.0, "Zr": 0.01}, "threshold_shift_V": 0.344, "largest_force_left_eV_per_angstrom": 0.069, "dopants": {"Al": {"effective_coordination_number": 3.88, "oxygen_bond_angstrom": 1.757, "share_of_its_oxygens_on_Si": 0.5, "share_of_its_oxygens_on_Hf": 0.43}, "Zr": {"effective_coordination_number": 5.03, "oxygen_bond_angstrom": 2.084, "share_of_its_oxygens_on_Si": 0.37, "share_of_its_oxygens_on_Hf": 0.63}}, "Si_O_Si_bridges": 41, "oxygens_on_one_Si": 14, "O_O_bonds": 0}, "structure_from_the_learned_potentials": {"cell_angstrom": [10.5, 10.5, 29.0], "elements": "O O O O O O O O O Si O O Si Si O Si Si Si O O O O O O O Si O O O O O Si O O O O O O O O O O Si Si Si O Si O O O Si O O O Si Si O O Si Si Si O Si O Si Si O O Si O Si Si O Hf O O O O O O O Hf Hf O O O Hf Hf O Hf O O O Hf Hf O Hf O O O Hf O O O O O O Hf O O O O Hf O O Hf O Hf Hf O O O O Hf O Hf O O O O O Hf O Hf Hf O Hf Hf O Hf O Hf O O O Al O O Al O O O Zr O O Zr Zr O Al O Al Zr O O O O", "tags": "1001000100101011101011011101100011011110001100100000001011101111101100002221211212211121211222111111121212112122211111221221121112222212212221221111111111111111111111", "positions_angstrom": [[2.804, 2.843, 10.086], [7.977, 2.748, 6.974], [0.426, 9.484, 7.556], [2.449, 0.207, 13.164], [2.584, 2.646, 5.846], [4.185, 0.449, 6.308], [9.515, 9.741, 5.37], [1.572, 5.885, 9.919], [2.039, 4.202, 7.873], [7.746, 1.691, 8.17], [3.005, 6.96, 11.885], [6.371, 1.012, 7.713], [2.519, 1.326, 9.591], [0.568, 9.525, 5.93], [6.284, 6.084, 14.875], [5.311, 5.126, 9.797], [1.726, 5.964, 11.519], [9.56, 9.828, 8.344], [6.39, 10.382, 10.387], [1.297, 8.131, 5.432], [8.582, 5.98, 10.324], [3.91, 0.534, 9.817], [8.597, 4.931, 5.733], [0.31, 9.506, 12.345], [7.563, 2.11, 9.736], [9.594, 0.941, 14.687], [0.085, 3.268, 6.345], [8.659, 8.187, 11.756], [5.574, 6.453, 10.695], [8.351, 9.051, 7.589], [9.152, 0.88, 8.174], [5.559, 10.349, 6.966], [2.304, 4.532, 12.001], [0.188, 6.375, 12.011], [2.138, 6.81, 7.608], [1.302, 0.864, 10.535], [9.845, 9.277, 9.808], [6.67, 1.863, 12.242], [5.765, 2.898, 15.001], [9.245, 4.48, 8.316], [2.243, 1.184, 7.999], [7.773, 6.522, 7.684], [9.057, 6.619, 11.741], [1.193, 6.883, 17.033], [9.147, 3.828, 6.808], [1.614, 5.299, 5.55], [3.42, 3.47, 11.445], [8.038, 7.598, 5.347], [1.598, 0.23, 5.597], [6.657, 4.666, 8.943], [1.607, 3.85, 6.354], [4.051, 5.562, 8.866], [10.165, 6.702, 6.713], [6.602, 9.758, 5.826], [7.288, 1.096, 10.992], [1.216, 6.734, 6.273], [10.402, 1.419, 13.371], [2.346, 0.21, 15.629], [4.998, 9.858, 9.751], [2.69, 1.112, 6.43], [6.884, 7.13, 13.753], [3.69, 2.498, 12.687], [9.502, 9.483, 11.363], [4.435, 8.735, 10.752], [4.583, 7.385, 11.594], [8.066, 5.465, 8.864], [4.845, 4.053, 10.916], [0.565, 4.416, 14.33], [8.619, 6.443, 6.311], [5.19, 9.317, 8.198], [2.451, 5.576, 8.621], [8.099, 9.102, 5.977], [5.562, 3.928, 21.836], [4.092, 7.428, 23.223], [2.797, 2.181, 23.598], [3.977, 3.615, 19.057], [5.239, 9.178, 23.649], [6.249, 1.754, 19.939], [7.948, 0.872, 14.625], [8.092, 3.929, 21.646], [4.487, 6.507, 19.307], [6.679, 5.678, 22.127], [1.428, 2.181, 22.123], [1.326, 2.094, 20.122], [9.45, 5.164, 19.362], [8.907, 4.506, 16.427], [1.429, 9.18, 22.121], [6.53, 9.867, 15.834], [10.49, 2.178, 23.65], [4.507, 0.607, 19.335], [8.035, 6.239, 12.983], [2.798, 9.182, 23.596], [2.796, 5.684, 23.597], [4.092, 0.428, 23.226], [9.218, 3.628, 18.224], [3.004, 1.244, 18.255], [2.104, 3.846, 19.438], [0.554, 7.854, 15.882], [5.53, 8.31, 16.788], [10.071, 2.091, 15.804], [5.885, 7.88, 18.739], [2.842, 7.43, 21.639], [1.497, 9.22, 20.036], [5.237, 5.677, 23.648], [0.518, 0.003, 17.678], [8.047, 5.681, 23.602], [5.813, 0.252, 17.9], [5.617, 4.684, 18.892], [0.312, 3.93, 21.837], [6.915, 6.102, 19.805], [0.313, 7.43, 21.836], [10.491, 9.18, 23.649], [9.343, 7.429, 23.228], [5.189, 0.283, 14.777], [7.097, 3.64, 17.925], [1.596, 1.604, 16.878], [8.67, 0.36, 11.485], [6.822, 4.345, 15.88], [4.091, 3.927, 23.227], [8.092, 0.429, 21.644], [9.301, 9.465, 19.386], [8.049, 2.181, 23.603], [8.094, 7.428, 21.644], [0.28, 0.342, 19.624], [1.769, 5.751, 19.956], [6.68, 2.18, 22.128], [4.202, 9.087, 19.376], [6.748, 9.218, 19.994], [9.166, 1.714, 19.124], [2.842, 0.43, 21.64], [5.564, 0.43, 21.836], [9.345, 0.428, 23.227], [0.314, 0.429, 21.832], [1.427, 5.681, 22.123], [2.747, 7.602, 19.499], [5.239, 2.178, 23.653], [6.68, 9.179, 22.126], [7.583, 0.402, 19.107], [5.566, 7.428, 21.835], [9.342, 3.929, 23.23], [8.048, 9.182, 23.601], [8.896, 7.031, 19.597], [2.84, 3.93, 21.642], [10.489, 5.68, 23.651], [2.705, 7.405, 17.436], [9.679, 3.74, 14.996], [0.189, 7.385, 18.278], [8.11, 10.294, 17.127], [1.977, 4.501, 15.278], [1.382, 5.339, 16.755], [8.089, 3.578, 14.264], [3.427, 5.362, 14.919], [9.683, 9.021, 17.146], [2.592, 2.818, 15.59], [10.114, 9.985, 15.208], [1.594, 9.277, 14.439], [3.661, 1.461, 14.356], [5.403, 5.422, 17.095], [1.021, 0.651, 12.218], [3.125, 8.15, 14.713], [7.005, 2.224, 13.885], [4.323, 6.852, 15.646], [0.77, 3.202, 17.974], [7.997, 7.664, 17.975], [5.465, 7.516, 12.976], [7.296, 8.469, 14.584]]}, "structure_after_r2SCAN": {"cell_angstrom": [10.5, 10.5, 29.0], "elements": "O O O O O O O O O Si O O Si Si O Si Si Si O O O O O O O Si O O O O O Si O O O O O O O O O O Si Si Si O Si O O O Si O O O Si Si O O Si Si Si O Si O Si Si O O Si O Si Si O Hf O O O O O O O Hf Hf O O O Hf Hf O Hf O O O Hf Hf O Hf O O O Hf O O O O O O Hf O O O O Hf O O Hf O Hf Hf O O O O Hf O Hf O O O O O Hf O Hf Hf O Hf Hf O Hf O Hf O O O Al O O Al O O O Zr O O Zr Zr O Al O Al Zr O O O O", "tags": "1001000100101011101011011101100011011110001100100000001011101111101100002221211212211121211222111111121212112122211111221221121112222212212221221111111111111111111111", "positions_angstrom": [[2.867, 2.826, 10.052], [7.977, 2.748, 6.974], [0.426, 9.484, 7.556], [2.488, 0.072, 13.036], [2.584, 2.646, 5.846], [4.185, 0.449, 6.308], [9.515, 9.741, 5.37], [1.569, 5.854, 9.919], [2.039, 4.202, 7.873], [7.746, 1.691, 8.17], [3.044, 6.901, 11.857], [6.371, 1.012, 7.713], [2.545, 1.315, 9.576], [0.568, 9.525, 5.93], [6.318, 5.848, 14.754], [5.316, 5.126, 9.788], [1.759, 5.91, 11.51], [9.56, 9.828, 8.344], [6.432, 10.299, 10.317], [1.297, 8.131, 5.432], [8.627, 5.962, 10.305], [3.92, 0.501, 9.829], [8.597, 4.931, 5.733], [0.34, 9.429, 12.26], [7.562, 2.085, 9.743], [9.596, 0.734, 14.601], [0.085, 3.268, 6.345], [8.679, 8.117, 11.775], [5.61, 6.459, 10.663], [8.351, 9.051, 7.589], [9.152, 0.88, 8.174], [5.559, 10.349, 6.966], [2.331, 4.479, 11.983], [0.235, 6.336, 12.028], [2.138, 6.81, 7.608], [1.303, 0.873, 10.493], [9.826, 9.222, 9.788], [6.59, 1.715, 12.195], [5.777, 2.669, 14.952], [9.245, 4.48, 8.316], [2.243, 1.184, 7.999], [7.773, 6.522, 7.684], [9.112, 6.556, 11.726], [1.217, 6.621, 16.832], [9.147, 3.828, 6.808], [1.614, 5.299, 5.55], [3.459, 3.434, 11.424], [8.038, 7.598, 5.347], [1.598, 0.23, 5.597], [6.657, 4.666, 8.943], [1.607, 3.85, 6.354], [4.051, 5.562, 8.866], [10.165, 6.702, 6.713], [6.602, 9.758, 5.826], [7.286, 1.019, 10.951], [1.216, 6.734, 6.273], [10.417, 1.288, 13.324], [2.405, -0.02, 15.472], [4.999, 9.822, 9.75], [2.69, 1.112, 6.43], [6.938, 6.947, 13.712], [3.709, 2.42, 12.635], [9.491, 9.418, 11.338], [4.46, 8.725, 10.799], [4.613, 7.347, 11.59], [8.066, 5.465, 8.864], [4.87, 4.07, 10.932], [0.598, 4.142, 14.155], [8.619, 6.443, 6.311], [5.19, 9.317, 8.198], [2.451, 5.576, 8.621], [8.099, 9.102, 5.977], [5.61, 3.624, 21.647], [4.141, 7.124, 23.035], [2.845, 1.877, 23.41], [3.996, 3.34, 18.82], [5.287, 8.874, 23.46], [6.284, 1.464, 19.769], [7.957, 0.641, 14.53], [8.14, 3.626, 21.457], [4.52, 6.206, 19.164], [6.727, 5.374, 21.938], [1.476, 1.877, 21.935], [1.378, 1.785, 19.942], [9.494, 4.874, 19.167], [8.956, 4.309, 16.269], [1.478, 8.876, 21.932], [6.536, 9.664, 15.741], [10.539, 1.874, 23.461], [4.545, 0.294, 19.158], [8.099, 6.094, 12.934], [2.846, 8.879, 23.407], [2.844, 5.38, 23.409], [4.141, 0.124, 23.037], [9.276, 3.345, 18.022], [3.04, 0.927, 18.096], [2.146, 3.556, 19.276], [0.59, 7.616, 15.693], [5.526, 8.068, 16.627], [10.049, 1.874, 15.74], [5.92, 7.56, 18.549], [2.891, 7.126, 21.45], [1.54, 8.914, 19.853], [5.286, 5.373, 23.46], [0.558, -0.284, 17.501], [8.095, 5.377, 23.414], [5.851, 0.004, 17.712], [5.657, 4.392, 18.727], [0.36, 3.627, 21.648], [6.961, 5.804, 19.635], [0.362, 7.126, 21.647], [10.539, 8.876, 23.46], [9.392, 7.126, 23.04], [5.249, 0.066, 14.601], [7.147, 3.361, 17.763], [1.636, 1.334, 16.733], [8.666, 0.295, 11.472], [6.87, 4.124, 15.765], [4.14, 3.623, 23.038], [8.141, 0.126, 21.456], [9.341, 9.175, 19.212], [8.097, 1.878, 23.415], [8.142, 7.125, 21.456], [0.326, 0.04, 19.443], [1.805, 5.462, 19.779], [6.728, 1.876, 21.94], [4.244, 8.783, 19.167], [6.78, 8.917, 19.798], [9.216, 1.423, 18.95], [2.89, 0.126, 21.451], [5.613, 0.126, 21.648], [9.393, 0.124, 23.039], [0.362, 0.126, 21.644], [1.476, 5.377, 21.934], [2.791, 7.298, 19.307], [5.287, 1.875, 23.465], [6.729, 8.875, 21.937], [7.637, 0.122, 18.944], [5.615, 7.125, 21.647], [9.391, 3.625, 23.042], [8.096, 8.878, 23.413], [8.932, 6.743, 19.406], [2.888, 3.626, 21.454], [10.538, 5.376, 23.462], [2.74, 7.109, 17.24], [9.704, 3.513, 14.838], [0.217, 7.115, 18.082], [8.158, 10.033, 16.986], [2.002, 4.246, 15.111], [1.357, 5.074, 16.562], [8.1, 3.327, 14.152], [3.448, 5.136, 14.791], [9.709, 8.742, 16.958], [2.616, 2.58, 15.469], [10.145, 9.771, 15.062], [1.61, 9.085, 14.259], [3.72, 1.267, 14.228], [5.483, 5.218, 16.978], [1.047, 0.581, 12.153], [3.12, 7.937, 14.539], [6.99, 1.987, 13.828], [4.344, 6.656, 15.443], [0.827, 2.942, 17.823], [8.022, 7.373, 17.795], [5.487, 7.388, 12.998], [7.396, 8.24, 14.575]]}, "run_times": ["melt and quench of 2 cells with the learned potential PET-MAD, 64 runs (166 atoms): 2,160 to 4,729 s each on 4 vCPUs (Intel Xeon).", "r²SCAN relaxation, 128 runs (166 atoms): 83 to 837 s each on 16 vCPUs (AMD EPYC, Intel Xeon).", "HSE06 single point, 4 runs (166 atoms): 379 to 714 s each on 16 vCPUs (AMD EPYC, Intel Xeon)."]}